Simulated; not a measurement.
{"material": "amorphous SiO₂/largely crystalline HfO₂ with an oxide layer of 75% Nb and 25% Sc", "family": "dipole layers between amorphous silica and largely crystalline hafnia", "design": {"dopant": "Sc", "codopant": "Nb", "share": 75}, "added_cations_1e14_per_cm2": {"Nb": 5.44, "Sc": 1.81}, "method": "Learned potentials made this structure. NEP89 quenched the two films, and PET-MAD relaxed them, and then, with every mass set to 25 u, melted the middle of the stack at 5000 K, held it at 3200 K for 4.5 ps, cooled it to 1400 K in 9 ps and then to 100 K, and relaxed it. r²SCAN at 500 eV (PAW, Γ point, dipole correction) then relaxed it for up to 12 steps, towards 0.12 eV/Å. Atoms tagged 0 stayed where the potentials put them, and those tagged 2 moved as one body. The undoped stacks' and crystalline oxides' values were calculated beforehand in the DFT code, with the same PAW files. A threshold shift is the vacuum step of a blank, which is the same stack with a layer of HfO₂, less this stack's.", "check_against_measurements": "This method missed its check: for six elements, differences between mean shifts were 0.32 V off, where 0.25 was allowed and predicting no change gives 0.44. That supports a large change's direction, and not its size. The other quantities are unchecked. No measured shift was compared for Nb. Measured with Sc alone, in other stacks: −0.05 V for a whole film of its oxide, with fixed charge taken out (Adachi et al., ECS Transactions 11(4), 157, 2007).", "limits": "There is no silicon channel, gate metal or fixed charge, and the layer was put at the interface by hand. The potentials have no explicit long-range electrostatics. PET-MAD's energies favour large dipoles more than r²SCAN's do, so it probably exaggerates differences between layers. The slab's free faces can set its gap. The melt's height is fixed by an assumed volume for each oxide, which the added thickness mostly repeats.", "note": "This is one small glass. Its step scatters from glass to glass by 0.6 to 1.2 V, depending on the layer, so only the mean of many is a prediction. A state's shares are as the DFT code divides it among the atoms, and another division would give other shares.", "zero_of_the_shifts": "The blank only adds HfO₂ to HfO₂, which should shift nothing, yet its vacuum step lies 0.26 ± 0.05 V from that of the stack with no layer, for an unknown cause. So the zero of these shifts is unsure by about that much, and those from the blank were mostly more negative than the measured ones. This layer's mean shift is negative from the blank and positive from the stack with no layer, so the calculation doesn't show which way it moves a threshold.", "threshold_shift_of_all_cells_V": {"mean": -0.205, "standard_error": 0.066, "cells": 126, "mean_from_the_stack_with_no_layer": 0.056}, "r2SCAN": {"vacuum_step_hafnia_less_silica_eV": -1.48, "slab_gap_eV": 3.425, "highest_filled_state_shares": {"O": 0.96, "Si": 0.0, "Hf": 0.04, "Nb": 0.0, "Sc": 0.0}, "lowest_empty_state_shares": {"O": 0.32, "Si": 0.0, "Hf": 0.05, "Nb": 0.61, "Sc": 0.01}, "threshold_shift_V": 0.251, "largest_force_left_eV_per_angstrom": 0.08, "dopants": {"Nb": {"effective_coordination_number": 4.97, "oxygen_bond_angstrom": 1.932, "share_of_its_oxygens_on_Si": 0.07, "share_of_its_oxygens_on_Hf": 0.75}, "Sc": {"effective_coordination_number": 4.58, "oxygen_bond_angstrom": 2.043, "share_of_its_oxygens_on_Si": 0.1, "share_of_its_oxygens_on_Hf": 0.5}}, "Si_O_Si_bridges": 46, "oxygens_on_one_Si": 4, "O_O_bonds": 0}, "structure_from_the_learned_potentials": {"cell_angstrom": [10.5, 10.5, 30.0], "elements": "O Si O O Si Si O O O O O Si O Si O Si O O Si O O O O Si Si O Si O Si O Si O O O Si Si O O Si O O O Si O Si O Si Si Si O O O Si Si O O O Si O O O O O O O Si O O O O O O O O O Hf Hf O O O O O O O O Hf O O O O O O O Hf O O O O O O Hf Hf O O O O Hf O Hf Hf O O O Hf Hf O O O O Hf O O O Hf O Hf O O O Hf Hf Hf O Hf O Hf O Hf Hf Hf Hf O O Hf O O O O O O Nb O Nb O Nb O Nb Sc O O Nb O Nb O O O O O O Sc", "tags": "10000011001001100010110110111100101010111001000100110000111000100000101021221112222212211222121221111221111112211112122111212222222222111122111111111111111111111111111111", "positions_angstrom": [[8.413, 9.356, 9.852], [5.124, 1.172, 6.471], [5.323, 3.706, 8.809], [8.865, 1.651, 6.174], [7.66, 2.62, 6.693], [10.136, 1.412, 7.144], [7.991, 1.692, 12.212], [4.107, 0.24, 10.641], [8.237, 4.099, 6.441], [4.528, 6.225, 8.815], [9.035, 4.024, 15.684], [8.641, 9.618, 8.301], [7.549, 8.554, 5.45], [4.814, 1.399, 11.487], [3.723, 2.532, 11.66], [0.167, 6.698, 8.835], [8.772, 8.165, 7.599], [3.753, 8.69, 9.276], [3.017, 10.057, 9.67], [9.89, 0.076, 8.023], [9.284, 3.465, 10.696], [5.527, 1.097, 12.917], [0.75, 8.021, 8.039], [9.944, 7.879, 11.751], [0.591, 0.172, 11.396], [2.434, 0.303, 8.335], [7.361, 8.631, 10.846], [4.748, 8.591, 17.625], [2.552, 3.512, 11.153], [3.311, 4.602, 10.254], [5.025, 7.752, 8.86], [9.002, 6.321, 5.631], [6.049, 1.889, 10.54], [10.246, 2.674, 8.173], [8.735, 3.115, 12.215], [6.013, 2.256, 9.006], [10.146, 9.488, 11.954], [3.163, 4.462, 7.412], [10.376, 2.587, 9.822], [1.817, 3.802, 12.567], [6.752, 9.772, 11.782], [3.552, 1.296, 6.091], [1.809, 5.321, 7.11], [0.245, 7.298, 13.031], [9.44, 5.14, 6.659], [1.423, 5.681, 8.663], [2.34, 0.419, 6.725], [1.026, 2.576, 13.342], [8.935, 7.883, 5.991], [7.305, 10.165, 7.577], [1.73, 9.843, 10.609], [1.22, 1.154, 12.53], [4.047, 4.688, 8.804], [1.264, 8.144, 6.49], [5.156, 1.198, 8.109], [0.493, 4.634, 6.389], [6.21, 7.889, 9.994], [7.065, 0.513, 12.798], [10.204, 1.083, 10.394], [9.471, 5.82, 8.137], [0.996, 1.225, 6.32], [10.416, 8.448, 5.586], [4.535, 6.411, 16.0], [2.024, 6.709, 6.243], [6.22, 2.295, 5.981], [6.49, 9.203, 6.528], [7.465, 2.416, 8.297], [5.609, 8.139, 7.384], [10.39, 7.16, 10.36], [2.268, 9.375, 6.203], [1.419, 2.952, 10.137], [5.518, 10.246, 5.794], [4.3, 4.948, 24.5], [2.801, 8.291, 20.151], [6.784, 10.197, 22.733], [8.259, 3.197, 24.12], [9.403, 6.749, 20.492], [5.049, 0.27, 18.856], [5.574, 6.44, 18.973], [1.534, 3.194, 22.734], [4.302, 8.446, 24.497], [6.781, 3.198, 22.737], [9.506, 3.206, 22.532], [4.302, 1.447, 24.497], [2.491, 3.115, 18.97], [5.669, 4.948, 23.027], [4.259, 10.199, 22.54], [5.646, 9.311, 15.099], [0.163, 1.604, 20.899], [1.534, 6.694, 22.736], [1.86, 1.442, 24.547], [9.554, 1.449, 24.486], [5.494, 1.602, 20.875], [0.421, 4.944, 23.019], [7.696, 3.024, 18.969], [7.114, 8.448, 24.548], [1.859, 4.942, 24.549], [2.896, 1.314, 20.653], [10.451, 3.183, 18.807], [7.089, 5.299, 17.446], [2.088, 0.016, 16.41], [0.424, 8.443, 23.017], [4.256, 6.699, 22.542], [5.448, 4.815, 20.845], [5.198, 8.461, 20.929], [3.985, 0.764, 16.304], [9.031, 9.982, 20.46], [5.211, 3.292, 18.707], [7.629, 8.62, 14.92], [0.424, 1.443, 23.016], [7.115, 1.446, 24.547], [1.129, 4.784, 17.087], [7.818, 4.256, 12.98], [6.023, 7.046, 17.068], [3.937, 3.149, 20.433], [1.86, 8.445, 24.548], [1.365, 8.641, 16.864], [6.783, 6.697, 22.738], [1.537, 10.194, 22.731], [1.367, 4.869, 19.166], [7.637, 10.302, 18.98], [1.678, 9.654, 14.571], [9.553, 4.949, 24.493], [9.24, 3.129, 20.43], [9.554, 8.446, 24.488], [8.26, 6.695, 24.121], [4.254, 3.202, 22.542], [9.507, 6.698, 22.532], [7.112, 4.947, 24.55], [3.005, 3.193, 24.126], [8.26, 10.195, 24.118], [5.671, 1.446, 23.026], [9.51, 10.198, 22.532], [3.006, 10.193, 24.123], [0.16, 8.427, 20.906], [1.313, 1.434, 19.247], [0.885, 1.347, 17.168], [4.126, 6.726, 20.379], [3.006, 6.693, 24.126], [5.672, 8.447, 23.025], [3.959, 10.054, 20.345], [8.13, 5.082, 20.276], [0.13, 4.861, 20.868], [1.198, 8.552, 18.922], [7.819, 10.4, 14.067], [8.14, 8.195, 20.365], [9.976, 2.989, 13.214], [8.295, 7.687, 11.835], [8.131, 1.393, 20.753], [7.169, 6.582, 15.05], [6.607, 4.7, 19.166], [3.513, 3.924, 16.247], [5.505, 10.065, 16.799], [2.907, 5.017, 20.599], [7.556, 4.663, 14.858], [1.336, 2.45, 14.899], [2.891, 5.623, 16.485], [4.968, 2.66, 16.644], [6.467, 1.272, 17.131], [10.469, 10.157, 19.078], [0.813, 8.031, 14.762], [2.471, 10.293, 18.566], [6.694, 1.31, 19.268], [2.882, 6.197, 18.331], [9.574, 8.292, 15.297], [0.221, 6.714, 18.942], [6.177, 3.594, 15.325], [7.255, 8.694, 16.857], [1.87, 6.514, 15.12], [0.242, 3.169, 16.46]]}, "structure_after_r2SCAN": {"cell_angstrom": [10.5, 10.5, 30.0], "elements": "O Si O O Si Si O O O O O Si O Si O Si O O Si O O O O Si Si O Si O Si O Si O O O Si Si O O Si O O O Si O Si O Si Si Si O O O Si Si O O O Si O O O O O O O Si O O O O O O O O O Hf Hf O O O O O O O O Hf O O O O O O O Hf O O O O O O Hf Hf O O O O Hf O Hf Hf O O O Hf Hf O O O O Hf O O O Hf O Hf O O O Hf Hf Hf O Hf O Hf O Hf Hf Hf Hf O O Hf O O O O O O Nb O Nb O Nb O Nb Sc O O Nb O Nb O O O O O O Sc", "tags": "10000011001001100010110110111100101010111001000100110000111000100000101021221112222212211222121221111221111112211112122111212222222222111122111111111111111111111111111111", "positions_angstrom": [[8.404, 9.345, 9.853], [5.124, 1.172, 6.471], [5.323, 3.706, 8.809], [8.865, 1.651, 6.174], [7.66, 2.62, 6.693], [10.136, 1.412, 7.144], [8.074, 1.444, 12.341], [4.151, 0.234, 10.598], [8.237, 4.099, 6.441], [4.528, 6.225, 8.815], [8.608, 3.427, 15.589], [8.641, 9.618, 8.301], [7.549, 8.554, 5.45], [4.836, 1.38, 11.476], [3.703, 2.48, 11.602], [0.167, 6.698, 8.835], [8.772, 8.165, 7.599], [3.753, 8.69, 9.276], [3.024, 10.059, 9.67], [9.89, 0.076, 8.023], [9.051, 3.305, 10.602], [5.517, 1.031, 12.91], [0.75, 8.021, 8.039], [9.881, 7.82, 11.729], [0.573, 0.124, 11.407], [2.434, 0.303, 8.335], [7.335, 8.605, 10.812], [4.247, 8.058, 17.19], [2.528, 3.493, 11.167], [3.286, 4.563, 10.238], [5.025, 7.752, 8.86], [9.002, 6.321, 5.631], [6.087, 1.899, 10.551], [10.246, 2.674, 8.173], [8.595, 2.966, 12.155], [6.013, 2.256, 9.006], [10.162, 9.402, 11.954], [3.163, 4.462, 7.412], [10.293, 2.547, 9.828], [1.878, 3.761, 12.629], [6.656, 9.711, 11.724], [3.552, 1.296, 6.091], [1.809, 5.321, 7.11], [0.105, 7.053, 12.931], [9.44, 5.14, 6.659], [1.423, 5.681, 8.663], [2.34, 0.419, 6.725], [0.92, 2.593, 13.294], [8.935, 7.883, 5.991], [7.305, 10.165, 7.577], [1.757, 9.849, 10.634], [1.133, 1.132, 12.55], [4.047, 4.688, 8.804], [1.264, 8.144, 6.49], [5.156, 1.198, 8.109], [0.493, 4.634, 6.389], [6.216, 7.835, 9.965], [7.016, 0.335, 12.85], [10.205, 1.025, 10.379], [9.471, 5.82, 8.137], [0.996, 1.225, 6.32], [10.416, 8.448, 5.586], [4.069, 5.842, 15.803], [2.024, 6.709, 6.243], [6.22, 2.295, 5.981], [6.49, 9.203, 6.528], [7.465, 2.416, 8.297], [5.609, 8.139, 7.384], [10.325, 7.15, 10.327], [2.268, 9.375, 6.203], [1.289, 3.018, 10.227], [5.518, 10.246, 5.794], [3.856, 4.302, 24.33], [2.424, 7.674, 20.062], [6.34, 9.551, 22.563], [7.815, 2.551, 23.95], [8.94, 6.158, 20.325], [4.788, -0.474, 18.667], [5.203, 5.877, 18.749], [1.09, 2.548, 22.564], [3.858, 7.8, 24.327], [6.337, 2.552, 22.567], [9.062, 2.56, 22.362], [3.858, 0.801, 24.327], [2.079, 2.507, 18.848], [5.225, 4.302, 22.857], [3.815, 9.553, 22.37], [5.384, 8.917, 14.784], [-0.295, 0.926, 20.713], [1.09, 6.048, 22.566], [1.416, 0.796, 24.377], [9.11, 0.803, 24.316], [5.049, 0.909, 20.692], [-0.024, 4.298, 22.849], [7.296, 2.429, 18.806], [6.67, 7.802, 24.378], [1.415, 4.296, 24.379], [2.482, 0.689, 20.499], [10.055, 2.517, 18.651], [6.527, 4.602, 17.123], [1.884, -0.661, 16.398], [-0.02, 7.797, 22.847], [3.811, 6.053, 22.372], [5.048, 4.195, 20.635], [4.813, 7.816, 20.754], [3.674, 0.25, 16.12], [8.688, 9.418, 20.266], [4.821, 2.634, 18.554], [7.33, 8.157, 14.729], [-0.02, 0.797, 22.846], [6.67, 0.8, 24.377], [0.716, 4.228, 17.033], [7.538, 3.964, 12.921], [5.584, 6.48, 16.805], [3.529, 2.514, 20.267], [1.416, 7.799, 24.378], [1.034, 7.962, 16.789], [6.339, 6.051, 22.568], [1.092, 9.548, 22.561], [0.967, 4.258, 19.074], [7.417, 9.795, 18.704], [1.441, 9.107, 14.558], [9.108, 4.303, 24.323], [8.818, 2.513, 20.252], [9.11, 7.8, 24.318], [7.816, 6.049, 23.951], [3.81, 2.556, 22.372], [9.063, 6.052, 22.362], [6.668, 4.301, 24.38], [2.561, 2.547, 23.956], [7.816, 9.549, 23.948], [5.227, 0.8, 22.856], [9.066, 9.552, 22.362], [2.562, 9.547, 23.954], [-0.251, 7.809, 20.746], [0.928, 0.799, 19.092], [0.663, 0.738, 16.958], [3.739, 6.1, 20.192], [2.562, 6.047, 23.956], [5.228, 7.801, 22.855], [3.613, 9.45, 20.18], [7.701, 4.514, 19.996], [-0.326, 4.211, 20.712], [0.837, 7.877, 18.833], [7.65, 10.043, 14.091], [7.747, 7.652, 20.172], [9.934, 3.129, 13.005], [8.227, 7.658, 11.83], [7.677, 0.788, 20.622], [6.767, 6.119, 14.938], [6.155, 4.09, 18.926], [3.178, 3.384, 16.28], [5.21, 9.517, 16.545], [2.506, 4.39, 20.478], [7.156, 4.166, 14.806], [1.056, 2.414, 14.858], [2.459, 5.04, 16.395], [4.648, 2.099, 16.404], [6.114, 0.743, 16.969], [10.154, 9.523, 18.892], [0.518, 7.506, 14.763], [2.162, 9.649, 18.486], [6.332, 0.69, 19.095], [2.483, 5.65, 18.254], [9.231, 7.745, 15.187], [-0.193, 6.088, 18.831], [5.773, 3.026, 15.022], [6.835, 8.171, 16.661], [1.41, 5.872, 15.01], [-0.16, 2.595, 16.379]]}, "run_times": ["melt and quench of 2 cells with the learned potential PET-MAD, 64 runs (170 atoms): 2,147 to 6,907 s each on 4 vCPUs (AMD EPYC, Intel Xeon).", "r²SCAN relaxation, 126 runs (170 atoms): 148 to 974 s each on 16 vCPUs (AMD EPYC, Intel Xeon).", "HSE06 single point, 4 runs (170 atoms): 543 to 800 s each on 16 vCPUs (AMD EPYC, Intel Xeon)."]}